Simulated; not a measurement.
{"formula": "Hg2Zn2OF6", "space_group": "Fd-3m", "property": "large polarons", "method": {"name": "r²SCAN, by Fröhlich's model and Feynman's solution of it, from the band masses, the Born charges and the vibrations at Γ", "program": "dft", "known_error": "In our tests on six simple semiconductors and halides, the electrons' coupling lay within 20% of the value that follows from measurements in five (listed by Devreese, arXiv:cond-mat/0004497) and was half of it in CuCl (whose measured phonon we took from memory), and holes, edges of d or f bands and compounds of Pb, Bi or Po weren't tested."}, "notes": ["Spin–orbit coupling is left out. Where an edge is made of the levels of Hg, other than s levels, it can change that carrier's mass severalfold, and the other values change with the mass.", "Masses are in electron masses, at the polar phonons' energy from each band edge, and α is the Fröhlich coupling. The model leaves out short-range forces, which can trap a carrier whatever its α.", "The remaining notes are on the crystal's structure and ground state.", "The gap of a halide in r²SCAN is typically 25 to 35% too narrow, by our tests.", "With spin–orbit coupling a gap in r²SCAN is usually too narrow, so it needn't be nearer the real one than the gap without."], "caution": "Some of these results are doubtful; see the notes after them.", "structure": {"origin_choice": 2, "cell": {"a": 10.426}, "sites": [["Hg", "16c", 0, 0, 0], ["Zn", "16d", 0.5, 0.5, 0.5], ["O", "8a", 0.125, 0.125, 0.125], ["F", "48f", 0.4246, 0.125, 0.125]], "relaxed_in": "r²SCAN", "starting_structure": "a measured one from the Crystallography Open Database"}, "values": {"electron_frohlich_coupling": 2.22, "electron_polaron_binding_meV": 93, "electron_polaron_mass_m_e": 0.57, "hole_frohlich_coupling": 6.5, "hole_polaron_binding_meV": null, "hole_polaron_mass_m_e": null, "mean_longitudinal_polar_phonon_meV": 41}, "ground_state": {"method": "r²SCAN", "program": "dft", "energy_above_hull_meV_per_atom": 0, "magnetic_order": "none"}, "notes_on_the_results": {"notes": ["ε∞ is 3.43 and ε₀ is 10.5, and 1/ε∞ − 1/ε₀, as a mean over directions, is 0.196. The longitudinal polar modes that screen most lie between 25 and 59 meV.", "Electrons, at Γ: the conductivity mass is 0.37, and α uses ⟨√m⟩² = 0.36. Summed over the polar modes, α is 2.22, and with a mean phonon of 41 meV the length √(ħ/2mω) is 16.0 Å. The polaron is bound by 93.3 meV, and its mass is 0.57.", "Holes, at Γ: the conductivity mass is 3.0, and α uses ⟨√m⟩² = 3.1, over 3 bands. Summed over the polar modes, α is 6.50, and with a mean phonon of 41 meV the length √(ħ/2mω) is 5.5 Å. The polaron is bound by 301 meV, and its mass is 29. The bands' mixing, which is left out, would make the polaron heavier. By direction and band, the masses run from about 0.82 to 64 or more, so one mass stands for them only roughly. The polaron's binding and mass count as no value, since so strongly coupled a carrier may well trap itself and hop, which a large polaron's model doesn't describe. Many carriers would lie further from the edge than the band was followed, so the conductivity mass and the polaron's mass are rough.", "Each band within 0.12 eV of an edge is calculated out to 0.4 Å⁻¹ from it, and interpolated smoothly between the calculated directions. The conductivity mass is from the carriers' mean squared speed in those bands, by Boltzmann's weights. Their kT is set to two fifths of the phonons' energy, so that a parabolic band's current would be carried at that energy.", "For the coupling and the range of masses, a band is taken as a parabola in each direction, which understates α and the polaron's mass where it flattens further out. Where it doesn't reach the phonons' energy, the parabola is fitted where it comes nearest to that, and is rough. In the coupling, a split-off band counts by its Boltzmann factor at 300 K, or is left out if it's over 0.04 eV away and flat in some direction. A polaron's mass is the conductivity mass times the factor that Feynman's whole solution gives for the ellipsoid that best fits its band.", "With so narrow a calculated gap, ε∞ and a light band's mass can be far off, and the polarons' values with them."]}, "run_times": {"this_property": ["r²SCAN DFPT Γ-point phonons, permittivity and Born charges with their ground state (22 atoms, 5×5×5 k-mesh, further k-points of its own for the field's response): 91 s on 16 vCPUs (AMD EPYC).", "r²SCAN single point with band energies (22 atoms, 3×3×3 k-mesh, bands at 49 k-points): 8 s on 16 vCPUs (AMD EPYC).", "Together these used 26 vCPU-minutes."]}}